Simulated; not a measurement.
{"formula": "Zn4B6O12Te", "space_group": "I-43m", "property": "large polarons", "method": {"name": "r²SCAN, by Fröhlich's model and Feynman's solution of it, from the band masses, the Born charges and the vibrations at Γ", "program": "dft", "known_error": "In our tests on six simple semiconductors and halides, the electrons' coupling lay within 20% of the value that follows from measurements in five (listed by Devreese, arXiv:cond-mat/0004497) and was half of it in CuCl (whose measured phonon we took from memory), and holes, edges of d or f bands and compounds of Pb, Bi or Po weren't tested."}, "notes": ["Spin–orbit coupling is left out. Where an edge is made of the levels of Te, other than s levels, it can change that carrier's mass severalfold, and the other values change with the mass.", "Masses are in electron masses, at the polar phonons' energy from each band edge, and α is the Fröhlich coupling. The model leaves out short-range forces, which can trap a carrier whatever its α.", "Here k is in the reciprocal vectors of the cell that is given.", "The remaining notes are on the crystal's structure and ground state.", "The gap in r²SCAN is typically 20 to 30% too narrow, by our tests.", "With spin–orbit coupling a gap in r²SCAN is usually too narrow, so it needn't be nearer the real one than the gap without."], "values": {"electron_frohlich_coupling": 1.51, "electron_polaron_binding_meV": 122, "electron_polaron_mass_m_e": 0.58, "hole_frohlich_coupling": null, "hole_polaron_binding_meV": null, "hole_polaron_mass_m_e": null, "mean_longitudinal_polar_phonon_meV": 79}, "structure": {"cell": {"a": 7.751}, "sites": [["Zn", "8c", 0.1872, 0.1872, 0.1872], ["B", "12d", 0.25, 0.5, 0], ["O", "24g", 0.145, 0.145, 0.4334], ["Te", "2a", 0, 0, 0]], "relaxed_in": "r²SCAN", "starting_structure": "a guess, made by putting other elements into another crystal's structure, and relaxing or resizing it with learned potentials"}, "ground_state": {"method": "r²SCAN", "program": "dft", "energy_above_hull_meV_per_atom": 1, "magnetic_order": "none"}, "notes_on_the_results": {"notes": ["ε∞ is 3.50 and ε₀ is 8.13, and 1/ε∞ − 1/ε₀, as a mean over directions, is 0.162. The longitudinal polar modes that screen most lie between 26 and 139 meV. One mean stands for them only roughly.", "Electrons, at Γ: the conductivity mass is 0.44, and α uses ⟨√m⟩² = 0.44. Summed over the polar modes, α is 1.51, and with a mean phonon of 79 meV the length √(ħ/2mω) is 10.5 Å. The polaron is bound by 122 meV, and its mass is 0.58.", "Holes, at Γ: the conductivity mass is 2.9, and α uses ⟨√m⟩² = 3.3, over 3 bands. Summed over the polar modes, α is 4.15, and with a mean phonon of 79 meV the length √(ħ/2mω) is 3.8 Å. The polaron is bound by 347 meV, and its mass is 9.1. The bands' mixing, which is left out, would make the polaron heavier. By direction and band, the masses run from about 0.62 to 12 or more, so one mass stands for them only roughly. So heavy a carrier, with so short a length, may really be a small polaron, which this model doesn't describe. None of these numbers for the holes counts as a value, since in r²SCAN another valley at a point near k = (0.5, 0.5, 0.49), or a flat stretch of the band, lies within 0.05 eV of their edge, and the model leaves that out."]}, "run_times": {"this_property": ["r²SCAN DFPT Γ-point phonons, permittivity and Born charges with their ground state (23 atoms, 4×4×4 k-mesh, further k-points of its own for the field's response): 59 s on 16 vCPUs (Intel Xeon).", "r²SCAN single point with band energies (23 atoms, 4×4×4 k-mesh, bands at 49 k-points): 12 s on 16 vCPUs (Intel Xeon).", "r²SCAN single point with band energies, 3 runs (23 atoms, 4×4×4 k-mesh): from 15 s (bands at 10 k-points) to 19 s (bands at 14 k-points) on 4 vCPUs (Intel Xeon), summing to 51 s.", "Together these used 22 vCPU-minutes."]}}